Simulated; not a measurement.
{"formula": "EuNiGe3", "space_group": "I4mm", "property": "plasma frequency and Fermi velocity", "method": {"name": "r²SCAN", "program": "The DFT code and BoltzTraP2 26.3.1", "known_error": "In our tests on 28 metals, its plasma frequencies missed the measured ones by 13% in the median and were mostly too high, most of all in the magnets Fe and FeSn, at 1.7 and 2.6 times the measured."}, "notes": ["BoltzTraP2 interpolated the bands from 12989 irreducible k-points. The sums over the Fermi surface are at 300 K, without spin–orbit coupling. The plasma frequency is Drude's, unscreened. All electrons are taken to have one mean free path λ, which isn't calculated. Correlations that make electrons heavier are left out.", "These are the figures of the magnetic order that is given, and can change much with that order.", "The remaining notes are on the crystal's structure and ground state.", "r²SCAN puts Eu's filled 4f levels too high, which narrows the gap of a compound of divalent Eu or closes it, and its volume can be 5% too small.", "r²SCAN can choose the wrong magnetic order in a metal."], "caution": "The crystal's structure or ground state is in some doubt; see the notes after the results.", "values": {"plasma_frequency_eV": 3.56, "rms_fermi_velocity_1e5_m_per_s": 4.52, "resistivity_times_mean_free_path_1e-16_ohm_m2": 19.5, "lowest_plasma_frequency_eV": 2.53, "highest_plasma_frequency_eV": 3.97, "resistivity_times_mean_free_path_along_best_axis_1e-16_ohm_m2": 16.1, "resistivity_times_mean_free_path_along_worst_axis_1e-16_ohm_m2": 33.7}, "structure": {"cell": {"a": 4.327, "c": 9.813}, "sites": [["Eu", "2a", 0, 0, 0], ["Ni", "2a", 0, 0, 0.3434], ["Ge", "2a", 0, 0, 0.5801], ["Ge", "4b", 0, 0.5, 0.2453]], "relaxed_in": "r²SCAN", "starting_structure": "a calculated one from the Materials Project"}, "ground_state": {"method": "r²SCAN", "program": "dft", "energy_above_hull_meV_per_atom": 0, "magnetic_order": "antiferromagnetic", "kind_of_order_is_decided_in_this_method": false}, "notes_on_the_results": {"notes": ["The plasma frequency is 3.97 eV in the ab plane and 2.53 along c, with a root mean square of 3.56. On their own k-mesh, these sums have 0.44 states per eV and atom at the Fermi level.", "The resistivity times λ is 16.1 × 10⁻¹⁶ Ω m² in the ab plane and 33.7 along c, with a harmonic mean of 19.5.", "The remaining notes are on the crystal's structure and ground state.", "Learned potentials relaxed some other structures of this formula and put them higher, and DFT didn't calculate them, so one may still be lower.", "The magnetic order is undecided, since the lowest states are too close to rank with confidence."]}, "run_times": {"this_property": ["r²SCAN single point with band energies, 38 runs (10 atoms, 486 k-points, spin-polarised): from 22 s (bands at 50 k-points) to 1.9 min (bands at 721 k-points) on 16 vCPUs (AMD EPYC), summing to 51 min.", "BoltzTraP2, band interpolation and Boltzmann transport, 5 runs (10 atoms, 20 bands): from 17 s (50 irreducible k-points) to 49 s (1,771 irreducible k-points) on 4 vCPUs (AMD EPYC), summing to 2.1 min.", "BoltzTraP2, band interpolation and Boltzmann transport, 2 runs (10 atoms, 20 bands): 2.1 min (4,807 irreducible k-points) and 15 min (12,989 irreducible k-points) on 32 vCPUs (Intel Xeon).", "Together these used 23 vCPU-hours."]}}